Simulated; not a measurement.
{"formula": "TlEuMnS3", "space_group": "P2_1/m", "property": "electric field gradients and quadrupole couplings", "method": {"name": "r²SCAN", "program": "dft", "known_error": "In our tests on 74 crystals, none a known magnet or with a U, 83 quadrupole couplings lay typically 10% from the measured ones, but small ones can be far off, and in four salts with nearly degenerate d orbitals Fe's Mössbauer splittings were mostly 1.6 to 3 times too large."}, "notes": ["The gradients are for atoms at rest. Vzz is the tensor's principal value of largest size. A coupling is the size of eQVzz/h, for the isotope's tabulated quadrupole moment Q (Stone, IAEA, INDC(NDS)-0833, 2021). A site's number counts its element's sites in the structure's order.", "Spin–orbit coupling is left out, which can move the gradients at and beside Tl and Eu. In our tests it moved some heavy elements' by next to nothing, and Bi's in Bi₂Se₃ by over half.", "We haven't compared a gradient at Eu with measurement, so the known error doesn't cover it.", "We haven't compared a gradient at Tl with measurement, so the known error doesn't cover it.", "The gradients are those of the magnetic state, whose order, uneven filling of the orbitals or slight distortion can give a site a gradient or an asymmetry that the structure's symmetry forbids. Where it makes a site's atoms differ, the largest is given. An NQR line leaves out the hyperfine field of that order, which would split it.", "The remaining notes are on the crystal's structure and ground state.", "r²SCAN can make the volume of a compound of divalent Eu 5% too small.", "r²SCAN can give a metal moments that are too large, or that the real one lacks, and can choose the wrong order."], "caution": "Some of these results are doubtful; see the notes after them.", "values": {"sites": {"Tl": {"Vzz_1e21_V_per_m2": 5.61, "asymmetry": 0.14}, "Eu": {"Vzz_1e21_V_per_m2": -3.26, "asymmetry": 0.67, "isotope": "151Eu", "quadrupole_coupling_size_MHz": 71.3, "highest_NQR_line_MHz": 19.9}, "Mn": {"Vzz_1e21_V_per_m2": 0.74, "asymmetry": 0.08, "Vzz_axis": "at 80° to its shortest bond (to S)", "isotope": "55Mn", "quadrupole_coupling_size_MHz": 5.89, "highest_NQR_line_MHz": 1.77}, "S1": {"Vzz_1e21_V_per_m2": 3.57, "asymmetry": 0.48, "isotope": "33S", "quadrupole_coupling_size_MHz": 5.99, "highest_NQR_line_MHz": 3.11}, "S2": {"Vzz_1e21_V_per_m2": -2.0, "asymmetry": 0.03, "isotope": "33S", "quadrupole_coupling_size_MHz": 3.36, "highest_NQR_line_MHz": 1.68}, "S3": {"Vzz_1e21_V_per_m2": -4.31, "asymmetry": 0.9, "isotope": "33S", "quadrupole_coupling_size_MHz": 7.23, "highest_NQR_line_MHz": 4.07}}}, "structure": {"cell": {"a": 7.14, "b": 4.49, "c": 9.299, "beta": 105.96}, "sites": [["Tl", "2e", 0.1445, 0.25, 0.1647], ["Eu", "2e", 0.7269, 0.25, 0.4256], ["Mn", "2e", 0.3844, 0.25, 0.8606], ["S", "2e", 0.0685, 0.25, 0.6777], ["S", "2e", 0.5477, 0.25, 0.6661], ["S", "2e", 0.6605, 0.25, 0.0741]], "relaxed_in": "r²SCAN", "starting_structure": "a calculated one from the Open Quantum Materials Database"}, "ground_state": {"method": "r²SCAN", "program": "dft", "energy_above_hull_meV_per_atom": 30, "magnetic_order": "antiferromagnetic"}, "notes_on_the_results": {"notes": ["By Löwdin's projections, Mn's d orbitals hold 5.39 electrons, and dxy + dx²−y² − (dxz + dyz)/2 − dz² is +0.02, with z along the axis of Vzz. These counts move charge from anions to cations, so they compare only between sites with like neighbours, and to about 0.03 electron. A positive imbalance makes Vzz more positive, but uneven p orbitals, which aren't counted, often outweigh it.", "At Tl, Eu, S1, S2 and S3, a coarser mesh of k-points may change the gradient by up to a quarter, or by 0.04 × 10²¹ V/m² where it is small.", "Where the asymmetry is near 1, Vzz's sign and axis say little.", "The remaining notes are on the crystal's structure and ground state.", "r²SCAN puts europium's filled 4f states too high, which often closes a gap. In that functional the crystal's electrons nearly fill whole bands, so the real one may well be a semiconductor."]}, "run_times": {"this_property": ["r²SCAN single point with electric field gradients, 2 runs (12 atoms, spin-polarised): 2.3 min (320 k-points) and 4.4 min (700 k-points) on 16 vCPUs (Intel Xeon).", "r²SCAN single point (12 atoms, 320 k-points, spin-polarised): 3.0 min on 16 vCPUs (Intel Xeon).", "Together these used 2.6 vCPU-hours."]}}